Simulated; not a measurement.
{"title": "A matched pair for the selective deposition of HfO₂: Hf(NMe₂)₄, with no inhibitor, on Mo(110) and on HfO₂", "precursor": "Hf(NMe₂)₄ [tetrakis(dimethylamido)hafnium]", "series": ["Selective deposition: Hf(NMe₂)₄ [tetrakis(dimethylamido)hafnium], with no inhibitor, on two surfaces. The first is each member in turn, and the second is amorphous HfO₂ with 6.7 OH per nm²", "Selective deposition: each precursor, with no inhibitor, on two surfaces. The first is bare Mo(110), and the second is amorphous HfO₂ with 6.7 OH per nm²"], "method": "Plane-wave PAW DFT, on periodic slabs. Learned potentials quenched any glass and proposed the poses and paths, and r²SCAN+rVV10 refined the lowest, so it gives the structures, bond lengths and charges. The other functionals' energies are single points on those structures, with hybrids only where the slab has a gap. A lower pose or path may exist, and only a few sorts of first reaction were searched.", "known_errors": "Such calculations failed our test of whether they predict a measured selectivity. A kinetic rule, which we fixed beforehand, turned their energies into a call of growth on one surface, on the other, or with no selectivity. It was right for 22 of 50 published cases (44%), where always saying “no selectivity” is right for 25. Of the 25 selective cases it got 6 and had 3 backwards, and it called 9 of the other 25 selective. Where all the functionals agreed it was right for 19 of 38. On 24 further cases it got 11, as does that same guess. This tests the slabs, the energies and that rule together, and says nothing of any one energy's accuracy. The simpler comparisons of rates that are given here weren't tested themselves, and neither they nor the methods' agreement should be read as a forecast of whether or where a film grows. Each surface is one small, ideal patch, which is taken to stay as it is. A rate is that of the most reactive site that was found, however scarce, so a face with few such sites can seem as reactive as one with many. Steps, grain boundaries, dirt, later reactions, the precursor's decomposition in the gas and the growth of nuclei are left out, so a ratio of first steps' rates isn't a film's selectivity. This method's transition states missed our check against measurements: r²SCAN+rVV10 put 18 of 19, mostly of small molecules on silicon and metals, lower against the gas than experiments do, and was off by 0.38 eV on average (76% of their mean size, or 3.7 decades in a rate at 250 °C), and rev-vdW-DF2 by 0.30 eV (59%). A second check judged r²SCAN+rVV10's mean errors by pass marks that we fixed beforehand. Its measurements are mostly of small molecules, and its desorptions mostly of weakly bound ones, near 200 K. The 55 free-energy barriers to desorption from metals were 22% off, mostly too high, which passes, but is no better than guessing one value for all (rev-vdW-DF2 was 30% off, mostly too low, and misses). Without Au and Ag r²SCAN+rVV10's error is 32%, which would miss. The 31 on bare oxides and graphite were 18% off, which passes (rev-vdW-DF2 was 29% off, and misses). The 20 prefactors of desorption were 1.5 decades off, mostly too high, which only just passes, but is no better than guessing one value for all. The 16 free-energy barriers to a first reaction on metals were 26% off, mostly too low, which misses (rev-vdW-DF2 was 26% off, mostly too low, and misses). The 14 free-energy barriers to a layer's decomposition on metals were 51% off, mostly too high, which misses, and is no better than guessing one value for all (rev-vdW-DF2 was 50% off, and misses). The worst was four times too high, in a perfect layer that left its fragments no free site, and 3 more layers gave no value. The 10 chances that a precursor reacts at a collision were 4.2 decades off, too high in 8, which misses, and is no better than guessing one value for all (rev-vdW-DF2 was 4.0 decades off, too high in 8, and misses). About half of those references are our estimates from the dose that saturates a face, whereas the calculation is for its best site. The 12 chances that H₂ or CH₄ reacts at a collision with a metal were 1.6 decades off, too high in 12, which passes (rev-vdW-DF2 was 1.0 decades off, too high in 10, and passes). The 43 full layers' densities were 27% off, which misses. On metals the outcome was right for 42 of 43 molecules that react on heating, and 18 of 27 that leave whole, which misses. Another 5 of its slowest cases hadn't ended. No rate was checked for a precursor of Mo, Ru or Hf, on a native oxide, or for any precursor on a layer.", "definitions": "Energies are electronic ones, in eV, with no zero-point term. A binding energy, a top and a reaction energy count from the surface and the molecule apart, and are negative where they lie lower. A reaction's top is its highest saddle, or what stands in for one, and its products may lie higher still. Its barrier is that top above the whole molecule's bound state, as it's given. No barrier was searched between that state and the gas or a path's start, so the desorption barrier is taken as the binding's size. A reaction's values are those of the site where its path was followed, and its product may lie lower at another. A table of the fastest reaction's rates takes each method's own fastest at each temperature. A star marks what is bound to the surface, and ·H a molecule or ligand that has taken up a hydrogen.", "rates": {"about": "Rates are by transition-state theory, from each named method's energies on r²SCAN+rVV10's structures, with a value for each temperature. The spread is the range of the methods' logarithms. rev-vdW-DF2 and optB88-vdW are close kin, so their agreement shows little. Gases are ideal, with their translation, rigid rotation, symmetry number and spin. Calculated vibrations are r²SCAN+rVV10's harmonic ones, of the whole molecule and of the surface's light atoms that it engages. A small imaginary one counts as real, and any under 50 cm⁻¹ is raised to that. Estimated vibrations come from a rule of ours, which turns a gas's rigid motions into soft vibrations and is fitted to calculated ones, so their prefactors are only typical ones. On 919 calculated states, most of them outside that fit, it misses the free energy's thermal part by 12% on average (about 13-fold in a rate at 280 °C), and by far more with bulky ligands, so it's shifted to match a like calculated state where there is one. Every site is taken to cover 0.2 nm², to match the calculated one, to ignore its neighbours and to trap each molecule that strikes it while it's empty. Desorption follows from that by detailed balance. “At once” marks a constant over kT/h, about 10¹³ s⁻¹, where this theory fails and no spread is given. A reaction's rate is how fast an unreacted site is converted for good, if that were its only reaction. A product can fall back until its by-product leaves, or until a further step uses it up, which is assumed to take a second. Only the time that a site spends unreacted is counted, so a rate can exceed that step's. An H atom that splits off an arriving molecule on a metal is assumed not to return. The rate includes the wait for a molecule, so it can't exceed the collisions, and methods that all reach that limit may still differ on the barrier. Tunnelling, other conformers and a weakly bound molecule's free gliding are left out, so the spread isn't the whole error. These are single steps on an ideal face, and not rates of growth.", "celsius": [150, 250, 350], "pressures_Pa": {"precursor": 10}}, "surfaces": {"Mo(110)": {"is": "bare Mo(110)", "work_function_eV": {"r²SCAN+rVV10": 4.74}}, "HfO₂": {"is": "amorphous HfO₂ with 6.7 OH per nm²", "note": "This is one patch of 1.2 nm² of one glass, whose sites differ from each other and from other patches'.", "slab's_band_edges_from_the_vacuum_eV": {"r²SCAN+rVV10": {"highest_filled": -5.69, "lowest_empty": -1.4}, "HSE06-D3(BJ)": {"highest_filled": -6.39, "lowest_empty": -1.07}}}}, "precursor_on_the_clean_surfaces": {"Mo(110)": {"cell": "1.12 nm², 64 atoms before the gas, 3×3 k-points and 510 eV", "whole_molecule": {"held_by": "3 bonds between its Hf and the face's Mo and 3 bonds between its N and the face's Mo", "shortest_distances_Å": {"its Hf to the face's Mo": 2.95, "its N to the face's Mo": 2.3}, "its_most_stretched_bond": "Hf–N, by 7%", "bader_charge_of_the_bound_molecule_e": -0.42, "binding_energy_eV": {"r²SCAN+rVV10": -3.72, "rev-vdW-DF2": -3.24, "optB88-vdW": -3.25, "spread": "0.48 eV (13%)"}, "vibrations": "calculated", "desorption": {"log10_rate_constant_per_second": {"r²SCAN+rVV10": [-20.9, -12.5, -6.8], "rev-vdW-DF2": [-15.3, -7.9, -3.0], "optB88-vdW": [-15.4, -8.0, -3.0], "spread": [5.6, 4.6, 3.8]}}}, "fastest_reaction_by_r²SCAN+rVV10_at_250_C": {"equation": "Hf(NMe₂)₄ → C₈H₂₃HfN₄* + H*, by C–H scission", "sort": "scission of one of its C–H bonds", "lengths_at_its_top_Å": {"C–H, parting": 1.51}, "bader_charge_of_the_gas's_atoms_at_its_end_e": -1.26, "barrier_eV": {"r²SCAN+rVV10": 0.47, "rev-vdW-DF2": 0.42, "optB88-vdW": 0.48, "spread": "0.06 eV (13%)"}, "reaction_energy_eV": {"r²SCAN+rVV10": -4.46, "rev-vdW-DF2": -3.91, "optB88-vdW": -3.82, "spread": "0.64 eV (14%)"}, "vibrations": "calculated"}, "log10_rate_of_the_fastest_reaction_per_site_per_second": {"r²SCAN+rVV10": [4.1, 4.1, 4.0], "rev-vdW-DF2": [4.1, 4.1, 4.0], "optB88-vdW": [4.1, 4.1, 4.0], "spread": [0.0, 0.0, 0.0]}, "other_reactions": [{"equation": "Hf(NMe₂)₄ → Hf(NMe₂)₃* + NMe₂*", "doubts": ["Some of these results are doubtful; see the notes after them."], "r²SCAN+rVV10": {"reaction_energy_eV": -3.84}, "notes_on_the_results": {"doubts": ["At 250 °C its product mostly falls back.", "One of its bonds parts where no saddle was located, so its saddle is that of another stage."]}}]}, "HfO₂": {"cell": "1.19 nm², 105 atoms before the gas, 1×1 k-points and 540 eV", "doubts": ["Some of these results are doubtful; see the notes after them."], "whole_molecule": {"held_by": "1 bond between its Hf and the face's O, 1 bond between its N and the face's Hf and 1 hydrogen bond between its N and the face's H", "shortest_distances_Å": {"its Hf to the face's O": 2.13, "its N to the face's Hf": 2.33, "its N to the face's H": 1.88}, "its_most_stretched_bond": "Hf–N, by 11%", "bader_charge_of_the_bound_molecule_e": 0.07, "binding_energy_eV": {"r²SCAN+rVV10": -2.19, "rev-vdW-DF2": -1.83, "optB88-vdW": -2.14, "HSE06-D3(BJ)": -2.18, "ωB97M-V": -2.24, "spread": "0.41 eV (19%)"}, "vibrations": "calculated", "desorption": {"log10_rate_constant_per_second": {"r²SCAN+rVV10": [-2.5, 2.2, 5.5], "rev-vdW-DF2": [1.7, 5.7, 8.3], "optB88-vdW": [-1.9, 2.7, 5.9], "HSE06-D3(BJ)": [-2.4, 2.3, 5.5], "ωB97M-V": [-3.2, 1.7, 5.0], "spread": [4.9, 4.0, 3.3]}}}, "fastest_reaction_by_r²SCAN+rVV10_at_250_C": {"equation": "O–H* + Hf(NMe₂)₄ → O–Hf(NMe₂)₃* + HNMe₂", "doubts": ["Some of these results are doubtful; see the notes after them."], "sort": "exchange of its NMe₂ with the face's O–H", "lengths_at_its_top_Å": {"O–H, parting": 1.1, "H–N, forming": 1.5, "Hf–O, forming": 2.56}, "barrier_eV": {"r²SCAN+rVV10": 0.13, "rev-vdW-DF2": 0.16, "optB88-vdW": 0.12, "HSE06-D3(BJ)": 0.13, "ωB97M-V": 0.11, "spread": "0.05 eV (38%)"}, "desorption_barrier_of_the_by_product_eV": {"r²SCAN+rVV10": 1.08, "rev-vdW-DF2": 0.94, "optB88-vdW": 1.08, "HSE06-D3(BJ)": 0.92, "ωB97M-V": 1.17, "spread": "0.25 eV (23%)"}, "vibrations": "calculated and estimated", "notes_on_the_results": {"doubts": ["Another proposed path, which might be lower, came to nothing in DFT."]}}, "log10_rate_of_the_fastest_reaction_per_site_per_second": {"r²SCAN+rVV10": [4.1, 4.1, 4.0], "rev-vdW-DF2": [4.1, 4.1, 3.9], "optB88-vdW": [4.1, 4.1, 4.0], "HSE06-D3(BJ)": [4.1, 4.1, 4.0], "ωB97M-V": [4.1, 4.1, 4.0], "spread": [0.0, 0.0, 0.1]}, "other_reactions": [{"equation": "Hf(NMe₂)₄ → HfC₈H₂₄N₄(H)*, with what it took from the face in brackets", "no_result": "DFT followed it, but its top, its product or its rate was unsound, so its values are left out. As calculated it wasn't clearly faster than those that are given, though it might be."}, {"equation": "Hf(NMe₂)₄ → Hf(NMe₂)₃* + NMe₂*", "no_result": "DFT followed it, but its top, its product or its rate was unsound, so its values are left out. As calculated it wasn't clearly faster than those that are given, though it might be."}], "notes_on_the_results": {"doubts": ["The face has rearranged under the bound molecule, in that 1 of its Hf–O bonds parted. The binding includes that, and no barrier to it was searched for."]}}}, "comparison": {"about": "These are calculated steps on ideal slabs, and no forecast of whether or where a film grows, even where the methods agree. A rule that we built on such steps called 22 of 50 published cases of selective deposition rightly (44%), where always saying “no selectivity” gets 25. What follows comes from the same states as the rates above. The precursor's uptake is how often an empty site gains it for at least a second. Where the bound molecule stays that long, every collision is assumed to count, less any that a calculated saddle before that state turns back. Otherwise it's the collisions times the chance of its likeliest reaction that leaves its central atom there. It has a range where a product can fall back or carry that atom off, or where the whole molecule, if it ignored its neighbours, would fill most sites but leaves within a second, as the further step that uses that state up takes a second or no time. Where r²SCAN+rVV10 has a by-product leave within that second, its calculated exit is the further step, and gives no range.", "log10_of_the_precursor's_uptake_on_Mo(110)_over_that_on_HfO₂": {"r²SCAN+rVV10": [0.0, 0.0, 0.0], "rev-vdW-DF2": [0.0, 0.0, 0.2], "optB88-vdW": [0.0, 0.0, 0.0], "spread": [0.0, 0.0, 0.2]}, "at_250_C": "By r²SCAN+rVV10, on Mo(110) the precursor binds by 3.7 eV and stays, and is assumed to be taken up at every collision, which is an upper limit, as any barrier on its way in is left out. On HfO₂ the precursor is taken up by reacting (O–H* + Hf(NMe₂)₄ → O–Hf(NMe₂)₃* + HNMe₂), at about 10^4 s⁻¹. Its calculated uptake is within tenfold on the two by all 3 methods. It's over 1 s⁻¹ on both by all 3 methods."}, "run_times": {"about": "Measured hours of all the calculations that this pair draws on, most of which other records share. A card is a GPU.", "programs": ["dft", "dft", "PET-MAD-S 1.6.0", "simple-dftd3 1.7"], "r²SCAN+rVV10": {"core_hours": 397.87}, "rev-vdW-DF2": {"core_hours": 17.16}, "optB88-vdW": {"core_hours": 17.9}, "HSE06-D3(BJ)": {"core_hours": 3.02, "card_hours": 0.06}, "ωB97M-V": {"core_hours": 8.68, "card_hours": 0.14}, "searches, and other runs": {"core_hours": 103.83, "card_hours": 0.1}}}